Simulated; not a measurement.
{"formula": "Zr5Pb3O", "space_group": "P6_3/mcm", "property": "phonon spectrum", "method": {"name": "harmonic phonons by finite displacements in r²SCAN", "program": "The DFT code for the forces and phonopy 4.13 for the interpolation, with our own scripts for the force constants and sums", "known_error": "In our tests on crystals that r²SCAN makes metals without moments, the entropy at 298 K was typically 2% from the measured one and at worst 13% too low (13 crystals), the highest optical frequency at Γ, without any longitudinal shift, typically 4% and at worst 14% (14), and the zone's boundary wasn't tested."}, "notes": ["The force constants are from frozen waves at 4 distinct wavevectors, on a superlattice that is at least 11 Å across.", "The electrons are smeared by 0.15 eV, which weakens any anomaly that comes from the Fermi surface.", "The sums over the modes are given whether or not the crystal survives to each temperature, and leave out anharmonicity, thermal expansion and the electrons' part.", "The k-points can move a metal's low modes far: in our tests a denser mesh raised one by half in one metal, and made a large imaginary one real in another.", "An instability that the Fermi surface causes between the calculated wavevectors could be missed, as could a weak one to a uniform strain.", "The Debye temperature is that of a Debye spectrum with the same mean frequency, and can lie far from the usual one, which rests on the sound waves.", "The dispersion's lines are in the reciprocal axes of the conventional cell, and run from Γ up to the wave that doubles the primitive cell. A point with * is interpolated, which is least sure for the lowest branches, and can make a real mode imaginary.", "The vibrations are calculated without spin–orbit coupling, which can shift them with such heavy atoms."], "values": {"has_imaginary_modes": false, "highest_frequency_cm-1": 336, "optical_frequencies_at_gamma_cm-1": [62, 62, 64, 64, 66, 66, 74, 74, 91, 92, 101, 106, 106, 106, 109, 113, 113, 114, 122, 122, 122, 122, 127, 127, 140, 143, 152, 156, 162, 170, 170, 181, 181, 186, 188, 188, 190, 194, 194, 197, 197, 200, 202, 202, 223, 223, 261, 266, 280, 280, 335], "frequencies_at_zone_boundary_cm-1": {"M": [31, 46, 47, 59, 65, 65, 70, 71, 71, 74, 83, 85, 88, 92, 99, 103, 107, 112, 112, 114, 117, 120, 121, 124, 125, 126, 130, 143, 144, 153, 153, 155, 170, 176, 178, 180, 183, 185, 187, 190, 192, 192, 196, 197, 198, 205, 208, 223, 227, 262, 265, 272, 274, 336], "A": [61, 61, 61, 61, 73, 73, 73, 73, 86, 86, 87, 87, 96, 96, 96, 96, 103, 103, 103, 103, 103, 103, 116, 116, 118, 118, 118, 118, 169, 169, 180, 180, 181, 181, 181, 181, 194, 194, 194, 194, 199, 199, 199, 199, 202, 202, 210, 210, 248, 248, 248, 248, 248, 248], "L": [64, 64, 67, 67, 73, 73, 79, 79, 80, 80, 83, 83, 92, 92, 98, 98, 100, 100, 107, 107, 111, 111, 119, 119, 120, 120, 126, 126, 164, 164, 175, 175, 180, 180, 183, 183, 189, 189, 192, 192, 197, 197, 203, 203, 206, 206, 210, 210, 244, 244, 250, 250, 252, 252]}, "dispersion_cm-1": {"(ζ, 0, 0)": {"ζ = 0": [0, 0, 0, 62, 62, 63, 63, 66, 66, 74, 74, 91, 92, 101, 106, 106, 106, 109, 113, 113, 114, 122, 122, 122, 122, 127, 127, 140, 143, 152, 156, 162, 170, 170, 181, 181, 186, 188, 188, 190, 194, 194, 197, 197, 200, 202, 202, 223, 223, 261, 266, 280, 280, 335], "ζ = 1/4*": [21, 25, 48, 56, 64, 64, 65, 67, 68, 76, 80, 83, 97, 99, 99, 100, 105, 107, 108, 112, 117, 122, 123, 124, 128, 129, 130, 141, 144, 152, 155, 157, 170, 174, 179, 182, 188, 188, 189, 189, 189, 191, 193, 193, 199, 205, 206, 224, 226, 263, 265, 276, 276, 335], "ζ = 1/2": [31, 46, 47, 59, 65, 65, 70, 71, 71, 74, 83, 85, 88, 92, 99, 103, 107, 112, 112, 114, 117, 120, 121, 124, 125, 126, 130, 143, 144, 153, 153, 155, 170, 176, 178, 180, 183, 185, 187, 190, 192, 192, 196, 197, 198, 205, 208, 223, 227, 262, 265, 272, 274, 336]}, "(ζ, ζ, 0)": {"ζ = 0": [0, 0, 0, 62, 62, 63, 63, 66, 66, 74, 74, 91, 92, 101, 106, 106, 106, 109, 113, 113, 114, 122, 122, 122, 122, 127, 127, 140, 143, 152, 156, 162, 170, 170, 181, 181, 186, 188, 188, 190, 194, 194, 197, 197, 200, 202, 202, 223, 223, 261, 266, 280, 280, 335], "ζ = 1/3*": [38, 41, 41, 64, 64, 64, 68, 68, 73, 78, 78, 101, 102, 102, 103, 103, 103, 107, 107, 110, 111, 118, 118, 124, 124, 126, 126, 144, 144, 151, 154, 157, 176, 176, 176, 180, 182, 182, 184, 190, 191, 191, 191, 202, 202, 202, 209, 226, 226, 263, 263, 272, 272, 336], "ζ = 1/2": [31, 46, 47, 59, 65, 65, 70, 71, 71, 74, 83, 85, 88, 92, 99, 103, 107, 112, 112, 114, 117, 120, 121, 124, 125, 126, 130, 143, 144, 153, 153, 155, 170, 176, 178, 180, 183, 185, 187, 190, 192, 192, 196, 197, 198, 205, 208, 223, 227, 262, 265, 272, 274, 336]}, "(0, 0, ζ)": {"ζ = 0": [0, 0, 0, 62, 62, 63, 63, 66, 66, 74, 74, 91, 92, 101, 106, 106, 106, 109, 113, 113, 114, 122, 122, 122, 122, 127, 127, 140, 143, 152, 156, 162, 170, 170, 181, 181, 186, 188, 188, 190, 194, 194, 197, 197, 200, 202, 202, 223, 223, 261, 266, 280, 280, 335], "ζ = 1/4*": [35, 35, 61, 62, 62, 70, 70, 74, 74, 77, 77, 89, 93, 97, 97, 102, 105, 105, 107, 107, 108, 115, 115, 119, 119, 123, 123, 141, 160, 162, 163, 167, 174, 174, 186, 186, 187, 187, 188, 188, 192, 192, 197, 197, 202, 202, 208, 228, 228, 244, 249, 271, 271, 307], "ζ = 1/2": [61, 61, 61, 61, 73, 73, 73, 73, 86, 86, 87, 87, 96, 96, 96, 96, 103, 103, 103, 103, 103, 103, 116, 116, 118, 118, 118, 118, 169, 169, 180, 180, 181, 181, 181, 181, 194, 194, 194, 194, 199, 199, 199, 199, 202, 202, 210, 210, 248, 248, 248, 248, 248, 248]}}, "density_of_states": {"bin_width_cm-1": 20, "percent_of_modes": [0, 1, 3, 13, 11, 13, 8, 4, 8, 17, 6, 4, 4, 4, 0, 0, 1]}, "mean_frequency_cm-1": 146, "mean_frequency_by_element_cm-1": {"Zr": 152, "Pb": 105, "O": 243}, "debye_temperature_of_the_mean_frequency_K": 281, "widest_gap_cm-1": 0, "zero_point_energy_meV_per_atom": 27.2, "vibrational_free_energy_meV_per_atom": {"50 K": 27, "100 K": 22, "200 K": 0, "298 K": -33, "600 K": -178, "1000 K": -430}, "vibrational_entropy_J_per_K_mol_atoms": {"50 K": 4.5, "100 K": 13.6, "200 K": 27.6, "298 K": 36.9, "600 K": 53.9, "1000 K": 66.5}, "isochoric_heat_capacity_J_per_K_mol_atoms": {"50 K": 8.8, "100 K": 17.3, "200 K": 22.5, "298 K": 23.8, "600 K": 24.6, "1000 K": 24.8}, "isochoric_specific_heat_at_298_K_J_per_g_K": 0.196, "mean_on_site_force_constant_N_per_m": {"Zr": 139, "Pb": 160, "O": 58}, "rms_displacement_along_one_axis_at_298_K_Å": {"Zr": 0.08, "Pb": 0.074, "O": 0.106}, "rms_displacement_along_one_axis_at_0_K_Å": {"Zr": 0.038, "Pb": 0.03, "O": 0.068}, "rms_displacement_by_axis_at_298_K_Å": {"Zr": {"c": 0.087, "perpendicular to c": 0.077}, "Pb": {"c": 0.081, "perpendicular to c": 0.07}, "O": {"c": 0.097, "perpendicular to c": 0.11}}}, "structure": {"cell": {"a": 8.554, "c": 5.826}, "sites": [["Zr", "4d", "1/3", "2/3", 0], ["Zr", "6g", 0.2262, 0, 0.25], ["Pb", "6g", 0.5989, 0, 0.25], ["O", "2b", 0, 0, 0]], "relaxed_in": "r²SCAN", "starting_structure": "a calculated one from the Open Quantum Materials Database"}, "ground_state": {"method": "r²SCAN", "program": "dft", "energy_above_hull_meV_per_atom": 39, "magnetic_order": "none"}, "notes_on_the_results": {"notes": ["The zone's boundary is listed only where a wave doubles the cell. The softest mode there has 56% of its kinetic energy on Pb and 44% on Zr, and moves the atoms mostly along c. Zr moves furthest.", "The spectrum has no gap wider than 6 cm⁻¹."]}, "run_times": {"this_property": ["r²SCAN single point, 30 runs: from 22 s (18 atoms, 360 k-points) to 9.2 min (36 atoms, 180 k-points) on 16 vCPUs, summing to 81 min.", "phonopy, phonon spectrum and thermal properties from given force constants (18 atoms): 2 s on 4 vCPUs (AMD EPYC).", "phonopy, phonon density of states from given force constants (18 atoms): 2 s on 4 vCPUs (AMD EPYC).", "phonopy, phonon dispersion from given force constants (18 atoms): 2 s on 4 vCPUs (AMD EPYC).", "Together these used 22 vCPU-hours."]}}